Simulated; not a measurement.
{"title": "HCl breaking the Ge–Ge back bond of (*Ge)₂(*SiH)GeH, on Si₀.₅Ge₀.₅(100)-(2×1), with one H on each dimer atom", "sort": "cleavage of a back bond", "process": "chemical etching, by neutral molecules or atoms in a vacuum, with no ions, light or solvent", "equation": "(*Ge)₂(*SiH)GeH + HCl(g) → (*Ge)(*SiH)GeHCl + *GeH", "notation": "A star marks an atom that is bound to the rest of the solid, a dot a dangling bond, and (g) one molecule or atom in the gas.", "surface": "Si₀.₅Ge₀.₅(100)-(2×1), with one H on each dimer atom.", "molecules": ["HCl, hydrogen chloride"], "series": [{"series": "A molecule breaks one of a surface atom's bonds (the proton's relay: none; the surface: Si₀.₅Ge₀.₅(100)-(2×1), with one H on each dimer atom; the site: 1; the bond: to *Ge (a back bond); the atom's end groups: H; the atom's bonds to the solid: 3)", "what_changes": "the etchant", "here": "HCl"}, {"series": "A molecule breaks one of a surface atom's bonds (the etchant: HCl; the proton's relay: none; the surface: Si₀.₅Ge₀.₅(100)-(2×1), with one H on each dimer atom; the site: 1; the atom's end groups: H; the atom's bonds to the solid: 3; the kind of bond: one to the solid)", "what_changes": "the bond", "here": "to *Ge (a back bond)"}, {"series": "A molecule breaks one of a surface atom's bonds (the etchant: HCl; the proton's relay: none; the atom's end groups: H; the atom's bonds to the solid: 3; the kind of bond: one to the solid)", "what_changes": "the surface and its site, and where an atom has unlike bonds the one that breaks", "here": "Si₀.₅Ge₀.₅(100)-(2×1), with one H on each dimer atom; site 1; (*Ge)₂(*SiH)GeH; bond to *Ge (a back bond)"}], "method": {"slab": "The slab was cut from the bulk crystal, with 7 atomic layers and an H-capped back. The lowest 2 layers and their H are held. For this record DFT relaxed all but the 32 held atoms of the slab's 80 (Ge₂₈Si₂₈H₂₄), in a periodic cell of 11.07 by 11.07 Å at 90° (1.22 nm²) that is 25 Å high.", "dft": "Plane-wave PAW DFT, with a cutoff of 510 eV (around which the plane waves fade out), a 2×2 mesh of k-points shifted from Γ by 0.5 and 0.5 of a step, Gaussian smearing of 0.01 eV and a dipole correction. Each gas is one molecule in a box, at the same cutoff. Structures were converged on r²SCAN+rVV10's own forces, to 0.03 eV/Å unless a doubt says otherwise, by our optimiser, in which a learned potential only chooses the next point. Each energy is then a single point with a search for lower electronic states, magnetic ones included. The values in HSE06-D3(BJ), rev-vdW-DF2, RPBE and ωB97M-V are such single points on r²SCAN+rVV10's structures, and not those methods' own minima or saddles. RPBE has no dispersion term, so can put a state that dispersion binds, as it does a large adsorbed molecule, far too high.", "search": "Paths were searched with the potential PET-MAD (PET-MAD-S 1.6, learned from r²SCAN without spin), with D3(BJ) added. From 2 choices of reacting atoms it relaxed 240 poses with the bonds half made, tried to climb from 5 of them to saddles, and drove the bonds from 78 other starts, and found 0 paths. 2 of the lowest paths were then tried in DFT. A path, or another reaction altogether, may exist. Beside those counts, a second search from 23 new starts, with another learned potential, offered DFT two further paths.", "zero_point_terms": "They are harmonic, from the vibrations of 12 atoms at and around the reacting bonds, with all the others held.", "warnings": "The optimiser's points go through the program's interface for dynamics, which can warn of a trajectory's energy whenever the search jumps to an unrelated structure. A real change of electronic state at a given structure shows against its single point, and is then listed as a doubt."}, "known_errors": ["Where 17 saddles from the same search were set against experiments, mostly for small molecules on silicon and metals, r²SCAN+rVV10's energy from the gas was off by 0.38 eV on average (70% of their mean size), and too low in 16. Against seven measured activation energies of eliminations from silanes, halodisilanes and germanes in the gas, r²SCAN+rVV10 with zero-point terms was off by 0.18 eV on average (8%), and missed our mark on the changes between like reactions (0.28 eV off, or about 100% of their mean size). On those molecules ωB97M-V (7%) and CCSD(T) (5%) met our marks. The highest step of one atom's removal didn't predict the measured activation energies of eight whole etches of Si and SiO₂, and missed our mark. Three of those, all by halogens or their atoms, had a stage for which no path to a stable product was found, and the other five were off by 0.8 eV on average (about 80%).", "In a random 44 steps with a whole barrier, a harder search from another seed moved that by a mean 0.04 eV (3%), and lowered no highest saddle by over 0.05 eV, but in two it found only a barrier 0.3 or 0.5 eV (5 or 48%) higher. Of eight with a partial or stray path, it lowered one by 1.05 eV (75% of those barriers' mean). Of 11 with no barrier, it gave a saddle in one. ", "Energies are electronic ones, extrapolated to no smearing, with no zero-point, thermal or entropy terms and no spin–orbit coupling. They hold for this slab and coverage, and the slab's size wasn't varied for this case."], "doubts": ["The alloy is one random arrangement, with each layer half Ge and every dimer Si–Ge, whereas Ge gathers at a real face."], "reacting_bonds": {"mechanism_searched": "The reacting Ge atom gains Cl, and the Ge atom from which it parts gains H.", "where_the_product's_search_began": "directly", "bonds_to_form": ["Ge52–Cl81", "Ge45–H82"], "bonds_to_break": ["Cl81–H82", "Ge52–Ge45"]}, "outcome": "No path for this step was found, so the barrier is unknown. The search ended thus: “It reacted in another way first.” The product is the lowest that a separate search with the potential found, relaxed by DFT. That was the first search's, and a lower one was then found.", "values": [{"quantity": "barrier", "definition": "No path was found.", "eV": null}, {"quantity": "adsorption energy", "definition": "The energy of the adsorbed complex less that of the reactants apart. It's negative where the gas binds, before it reacts. Only places near the reacting sites were searched.", "eV": {"r²SCAN+rVV10": -0.2, "HSE06-D3(BJ)": -0.25, "rev-vdW-DF2": -0.19, "RPBE": 0.14, "ωB97M-V": -0.22}, "agreement": "The slab's 4 methods with dispersion agree on the sign, and span 0.06 eV, or 30% of r²SCAN+rVV10's value. RPBE, without dispersion, has the opposite sign to r²SCAN+rVV10.", "zero_point_term_to_add_eV": {"r²SCAN+rVV10": 0.03}}, {"quantity": "reaction energy", "definition": "The energy of the surface after the step less that of the reactants apart. It's negative where the step releases energy.", "eV": {"r²SCAN+rVV10": 0.09, "HSE06-D3(BJ)": 0.12, "rev-vdW-DF2": 0.09, "RPBE": 0.46, "ωB97M-V": 0.09}, "agreement": "The slab's 4 methods with dispersion agree on the sign, and span 0.03 eV. RPBE, without dispersion, has the same sign as r²SCAN+rVV10.", "zero_point_term_to_add_eV": {"r²SCAN+rVV10": 0.05}}, {"quantity": "reaction energy to the lowest product found", "definition": "The same equation's energy, to the lowest product found, which was built from another form of it by exchanging the places of unlike groups on one or two atoms, and relaxed by DFT. No path to that product was calculated. This case's series take this value. Its route or site: directly. In it Ge45 is bonded to H82, Si53, Si37 and Si40; Ge52 is bonded to H76, Cl81, Si49 and Ge44; Cl81 is bonded to Ge52; H82 is bonded to Ge45.", "eV": {"r²SCAN+rVV10": -0.03, "HSE06-D3(BJ)": 0.01, "rev-vdW-DF2": -0.03, "RPBE": 0.36, "ωB97M-V": -0.02}, "agreement": "The slab's 4 methods with dispersion lie on both sides of zero, and span 0.04 eV."}], "states": {"about": "All of these are r²SCAN+rVV10's, unless a key names another method. An atom's number is its place in the cell, and a bonded neighbour is any atom within about 1.3 times the sum of the covalent radii, which at a saddle can be a mere contact. Energies count from the surface before the step, with any arriving gas far away. Stiff vibrations are the harmonic ones above 1300 cm⁻¹, of the atoms around the reacting bonds alone. Bader's charges are left out where their basins were doubtful, and on a slab with covalent bonds between like atoms, where their signs can mislead. Löwdin's are on another scale, and are too positive by the electrons that their orbitals miss, as their mean shows. A slab's gap and edges are those of the whole thin slab at its k-points, surface states and underside included, so they aren't the material's own. Those points omit Γ, so they can overstate even the slab's gap, and serve only to compare states. Where a molecule has no bound empty level, its LUMO is a state of its box. The dipole is the whole cell's, and is positive where its positive end is on top.", "in_order": [{"state": "the surface before the step", "is": "a minimum", "lengths_Å": {"Ge52–Ge45": 2.45}, "stiff_vibrations_per_cm": [2055, 2159, 2161], "bonded_neighbours_Å": {"Ge45": "Si53 2.39, Si37 2.40, Si40 2.44, Ge52 2.45", "Ge52": "H76 1.54, Ge44 2.44, Ge45 2.45, Si49 2.45"}, "loewdin_charges_e": {"Ge45": -0.07, "Ge52": 0.08, "mean of all atoms": 0.03}, "gap_eV": {"r²SCAN+rVV10": 1.68, "HSE06-D3(BJ)": 2.07}, "band_edges_from_the_vacuum_eV": {"r²SCAN+rVV10": {"highest_filled": -5.06, "lowest_empty": -3.38}, "HSE06-D3(BJ)": {"highest_filled": -5.27, "lowest_empty": -3.2}}, "dipole_e_Å": 0.01}, {"state": "the arriving gas", "is": "a molecule of HCl", "lengths_Å": {"Cl81–H82": 1.28}, "stiff_vibrations_per_cm": [2972], "bonded_neighbours_Å": {"Cl81": "H82 1.28", "H82": "Cl81 1.28"}, "loewdin_charges_e": {"Cl81": -0.19, "H82": 0.28, "mean of all atoms": 0.05}, "homo_lumo_gap_eV": {"r²SCAN+rVV10": 7.77, "HSE06-D3(BJ)": 8.29}}, {"state": "the adsorbed complex", "is": "a minimum off the path, the lowest that was found with the gas whole, which may lie at another site", "energy_eV": -0.2, "lengths_Å": {"Cl81–H82": 1.29, "H82–H76": 1.83, "H82–Ge52": 2.88}, "stiff_vibrations_per_cm": [1968, 2160, 2161, 2769], "bonded_neighbours_Å": {"Ge52": "H76 1.55, Ge44 2.44, Ge45 2.45, Si49 2.45", "H76": "Ge52 1.55", "Cl81": "H82 1.29", "H82": "Cl81 1.29"}, "loewdin_charges_e": {"Ge52": 0.07, "H76": -0.05, "Cl81": -0.19, "H82": 0.25, "mean of all atoms": 0.03}, "gap_eV": {"r²SCAN+rVV10": 1.68, "HSE06-D3(BJ)": 2.07}, "dipole_e_Å": -0.06}, {"state": "the surface after the step", "is": "a minimum", "energy_eV": 0.09, "lengths_Å": {"Ge52–Cl81": 2.19, "Ge45–H82": 1.53, "Cl81–H82": 2.7, "Ge52–Ge45": 3.75}, "stiff_vibrations_per_cm": [2017, 2113, 2156, 2189], "bonded_neighbours_Å": {"Ge45": "H82 1.53, Si53 2.39, Si37 2.39, Si40 2.40", "Ge52": "H76 1.55, Cl81 2.19, Si49 2.43, Ge44 2.51", "Cl81": "Ge52 2.19", "H82": "Ge45 1.53"}, "loewdin_charges_e": {"Ge45": 0.01, "Ge52": 0.36, "Cl81": -0.27, "H82": -0.04, "mean of all atoms": 0.03}, "gap_eV": {"r²SCAN+rVV10": 1.77, "HSE06-D3(BJ)": 2.17}, "band_edges_from_the_vacuum_eV": {"r²SCAN+rVV10": {"highest_filled": -5.4, "lowest_empty": -3.64}, "HSE06-D3(BJ)": {"highest_filled": -5.62, "lowest_empty": -3.45}}, "dipole_e_Å": -0.21}]}, "structures": {"about": "Positions in Å of the reacting groups and the atoms that hold them, with the vacuum along +z. The minima and saddles are r²SCAN+rVV10's. The slab is periodic in its plane, so two bonded atoms may be printed a cell apart.", "the surface before the step": "Si37 8.28 5.54 12.36; Si40 11.10 2.76 12.58; Ge44 6.83 1.44 13.93; Ge45 9.63 4.24 13.85; Si49 6.06 5.08 15.11; Ge52 7.78 3.32 15.16; Si53 10.52 6.05 15.13; H76 8.18 2.98 16.60", "the surface after the step": "Si37 8.27 5.51 12.36; Si40 11.18 2.77 12.49; Ge44 6.77 1.45 14.06; Ge45 9.76 4.24 13.74; Si49 5.84 5.23 15.19; Ge52 6.88 3.15 15.90; Si53 10.54 6.01 15.14; H76 5.87 2.60 16.93; Cl81 8.64 3.34 17.19; H82 8.90 3.23 14.51"}, "run_times": ["search for the step's paths with the learned potential PET-MAD and D3(BJ), 2 runs (82 atoms): 3,566 to 4,116 s each on 16 vCPUs (AMD EPYC).", "starts for a second search with the learned potential PET-MAD and D3(BJ), 2 runs (82 atoms): 142 to 297 s each on 8 vCPUs (AMD EPYC, Intel Xeon).", "searches for saddles and their ends with a learned potential, and not DFT, 2 runs (82 atoms): 47 to 77 s each on one shared H100.", "single points on a second search's paths with the learned potential PET-MAD and D3(BJ), 2 runs (82 atoms): 33 to 44 s each on 4 vCPUs (AMD EPYC, Intel Xeon).", "r²SCAN+rVV10 relaxation, with the learned potential PET-MAD choosing the steps, 7 runs (80 to 82 atoms): 45 to 72 s each on 16 vCPUs (AMD EPYC, AMD EPYC 9755, Intel Xeon).", "r²SCAN+rVV10 single point, with a search for lower electronic states, 7 runs (80 to 82 atoms): 65 to 141 s each on 16 vCPUs (AMD EPYC, AMD EPYC 9755, Intel Xeon).", "r²SCAN+rVV10 relaxation of a molecule in the DFT code, with the learned potential PET-MAD choosing the steps (2 atoms): 11 s on 8 vCPUs (AMD EPYC).", "r²SCAN+rVV10 single point of a molecule in the DFT code, with a search for lower electronic states (2 atoms): 14 s on 8 vCPUs (AMD EPYC).", "r²SCAN+rVV10 search for saddles and their ends in the DFT code, with the learned potential PET-MAD choosing the steps, 2 runs (82 atoms): 6,073 to 7,317 s each on 16 vCPUs (AMD EPYC).", "search for the lowest product with the learned potential PET-MAD and D3(BJ) (82 atoms): 142 s on 16 vCPUs (AMD EPYC).", "rev-vdW-DF2 single point, with a search for lower electronic states, 5 runs (80 to 82 atoms): 44 to 82 s each on 16 vCPUs (AMD EPYC, Intel Xeon, Intel Xeon 6975P-C).", "RPBE single point, with a search for lower electronic states, 5 runs (80 to 82 atoms): 51 to 186 s each on 16 vCPUs (AMD EPYC, AMD EPYC 9755, Intel Xeon).", "HSE06-D3(BJ) single point, with a search for lower electronic states (82 atoms): 17 s on one H100.", "ωB97M-V single point, with a search for lower electronic states (82 atoms): 39 s on one H100.", "rev-vdW-DF2 single point of a molecule in the DFT code, with a search for lower electronic states (2 atoms): 8 s on 8 vCPUs (AMD EPYC).", "RPBE single point of a molecule in the DFT code, with a search for lower electronic states (2 atoms): 5 s on 8 vCPUs (AMD EPYC).", "HSE06-D3(BJ) single point of a molecule in the DFT code, with a search for lower electronic states (2 atoms): 11 s on 8 vCPUs (AMD EPYC).", "ωB97M-V single point of a molecule in the DFT code, with a search for lower electronic states (2 atoms): 29 s on 8 vCPUs (AMD EPYC).", "HSE06-D3(BJ) single point, with a search for lower electronic states, 3 runs (80 to 82 atoms): 15 to 19 s each on one H200.", "ωB97M-V single point, with a search for lower electronic states, 3 runs (80 to 82 atoms): 36 to 38 s each on one H200.", "r²SCAN+rVV10 force constants by finite differences in the DFT code, 4 runs (80 to 82 atoms): 554 to 1,047 s each on 16 vCPUs (AMD EPYC, Intel Xeon).", "r²SCAN+rVV10 force constants by finite differences in the DFT code (2 atoms): 21 s on 8 vCPUs (AMD EPYC).", "HSE06-D3(BJ) single point, with a search for lower electronic states (82 atoms): 1,495 s on 16 vCPUs (Intel Xeon).", "ωB97M-V single point, with a search for lower electronic states (82 atoms): 1,675 s on 16 vCPUs (AMD EPYC)."]}